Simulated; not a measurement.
{"formula": "SrZn5", "space_group": "P6/mmm", "property": "surface energy and work function", "of": {"face": "(1 0 -1 1)", "termination": "half a plane of Zn, with Zn at 0.52 Å and SrZn2 at 1.57 Å beneath it as cut"}, "method": {"name": "r²SCAN on a slab", "program": "dft", "known_error": "In our r²SCAN tests, work functions were 0.2 eV too low on average and up to 0.7 (37 faces of 16 crystals), and five elements' mean surface energies within 21% of measurement; compounds' are untested."}, "notes": ["The surface stress is rough: in our test on one face of a metal, it went from 0.8 to 1.9 N/m with the mesh and the thickness.", "The cut leaves half of one plane on each side, and a face that ends in a whole plane can have very different values.", "The cut breaks 28.8 Zn–Zn (2.63 to 3.16 Å) and 23.1 Sr–Zn (3.16 to 3.45 Å) bonds per nm², for the two new faces together.", "The slab is bare and stoichiometric. A learned potential (PET-OMat) chose its cut and starting positions, from which r²SCAN relaxed it. A reconstruction may have been missed, and no other thickness was tried.", "The remaining notes are on the crystal's structure and ground state.", "A real form can lie above another if it is made at high pressure or temperature. DFT can also misrank two forms, as r²SCAN puts rutile above anatase, and hcp Co above bcc."], "structure": {"cell": {"a": 5.476, "c": 4.2}, "sites": [["Sr", "1a", 0, 0, 0], ["Zn", "2c", "1/3", "2/3", 0], ["Zn", "3g", 0.5, 0, 0.5]], "relaxed_in": "r²SCAN", "starting_structure": "a calculated one from the Materials Project", "slab": {"atoms": 60, "thickness_A": 15.7, "surface_cell": {"a": 6.9, "b": 10.37, "gamma": 75.7}}}, "values": {"surface_energy_J_per_m2": 1.03, "work_function_eV": 3.83, "tensile_surface_stress_averaged_over_directions_N_per_m": 0.4, "outer_atoms_move_out_from_slab_middle_A": {"Zn": -0.21}}, "ground_state": {"method": "r²SCAN", "program": "dft", "energy_above_hull_meV_per_atom": 27, "magnetic_order": "none"}, "notes_on_the_results": {"notes": ["Another cut of this face gives 1.04 J/m², as the mean of its two sides.", "Another cut of this face gives 1.01 J/m², as the mean of its two sides.", "The remaining notes are on the crystal's structure and ground state.", "The crystal lies 27 meV per atom above another structure of this formula, a measured one (COD 2310336) in space group Pnma."]}, "run_times": {"this_property": ["The learned potential PET-OMat, first guess at the structure, which DFT may not use (6 atoms): 9 s on 4 vCPUs (AMD EPYC).", "The learned potential PET-OMat, screening and relaxations of candidate slabs, 3 runs (at most 112 atoms): from 36 s (1 face) to 3.0 min (12 faces) on 16 vCPUs, summing to 4.5 min.", "r²SCAN relaxation in a fixed cell, 6 runs (cell with vacuum): from 15 s (24 atoms, 49 k-points, 4 steps) to 3.4 min (60 atoms, 24 k-points, 8 steps) on 16 vCPUs (AMD EPYC), summing to 9.0 min.", "r²SCAN single point, 8 runs: from 18 s (24 atoms, 100 k-points, cell with vacuum) to 3.4 min (60 atoms, 48 k-points, cell with vacuum) on 16 vCPUs (AMD EPYC), summing to 10 min.", "r²SCAN single point, 3 runs (6 atoms): from 18 s (1,600 k-points) to 41 s (1,820 k-points) on 4 vCPUs (AMD EPYC), summing to 96 s.", "Together these used 6.5 vCPU-hours.", "These runs were for 6 cuts of its faces together."]}}